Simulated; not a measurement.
{"formula": "Mg2ZrTiN4", "space_group": "P2/m", "property": "elastic stiffness", "method": {"name": "r²SCAN, from the stresses under strains of about 1% with the atoms relaxed, at 0 K", "program": "dft", "known_error": "In our tests of r²SCAN on semiconductors and insulators without moments, the bulk modulus was typically 6% from the measured one (167 crystals), and the shear modulus 4%, mostly too high (57)."}, "notes": ["The constants are the independent ones, in Voigt's notation, with x along a and y in the plane of a and b.", "The first three moduli are a polycrystal's, as Hill's means of Reuss's and Voigt's bounds, and they give the sound speeds and the Debye temperature. The hydrostatic bulk modulus is a single crystal's, in the limit of zero pressure. The minimum conductivity is Cahill's estimate of what vibrations alone would carry in the same solid fully disordered, at high temperature, and isn't the crystal's.", "An elastically stable crystal can still have unstable vibrations."], "values": {"bulk_modulus_GPa": 202, "shear_modulus_GPa": 150, "young_modulus_GPa": 360, "poisson_ratio": 0.2, "elastically_stable": true, "elastic_constants_GPa": {"C11": 377, "C12": 92.4, "C13": 82.9, "C22": 464, "C23": 82.6, "C33": 468, "C44": 159, "C55": 129, "C66": 141, "C15": 27.3, "C25": -31.1, "C35": -30.9, "C46": -43.7}, "density_g_per_cm3": 4.75, "hydrostatic_bulk_modulus_GPa": 200, "bulk_modulus_bounds_GPa": [200, 203], "shear_modulus_bounds_GPa": [144, 156], "universal_anisotropy_index": 0.43, "bulk_over_shear_modulus": 1.35, "young_moduli_along_x_y_z_GPa": [338, 424, 433], "linear_compressibilities_along_x_y_z_per_TPa": [1.92, 1.52, 1.55], "longitudinal_sound_speed_km_per_s": 9.19, "transverse_sound_speed_km_per_s": 5.61, "mean_sound_speed_km_per_s": 6.2, "debye_temperature_K": 839, "minimum_lattice_thermal_conductivity_W_per_m_K": 2.3}, "structure": {"cell": {"a": 5.369, "b": 3.12, "c": 5.392, "beta": 109.52}, "sites": [["Mg", "1a", 0, 0, 0], ["Mg", "1f", 0, 0.5, 0.5], ["Zr", "1e", 0.5, 0.5, 0], ["Ti", "1g", 0.5, 0, 0.5], ["N", "2m", 0.2637, 0, 0.7444], ["N", "2n", 0.2678, 0.5, 0.2653]], "relaxed_in": "r²SCAN", "starting_structure": "a calculated one from the Alexandria database"}, "ground_state": {"method": "r²SCAN", "program": "dft", "energy_above_hull_meV_per_atom": 39, "magnetic_order": "none"}, "notes_on_the_results": {"notes": ["The remaining notes are on the crystal's structure and ground state.", "At its size, the gap in r²SCAN is typically 20 to 40% too narrow, by our tests, and can be under half the real one."]}, "run_times": {"this_property": ["r²SCAN relaxation in a fixed cell for the elastic constants, 8 runs (8 atoms, 616 k-points): from 10 s to 19 s (both of those: 3 steps) on 16 vCPUs (AMD EPYC), summing to 1.8 min."]}}